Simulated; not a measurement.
{"formula": "Y3Ga5O12", "space_group": "Ia-3d", "property": "the electronic and static permittivities, Born charges and optical vibrations at Γ", "method": {"name": "the dielectric response, starting from the crystal as relaxed in r²SCAN+rVV10", "program": "our DFT code", "run_in": "r²SCAN+rVV10", "as_run": ["Our DFT code calculated the response to a field by perturbation theory in r²SCAN, and the vibrations at Γ from displacements in r²SCAN+rVV10, for the relaxed crystal."], "by_quantity": ["birefringence: r²SCAN, of the electrons alone, at long wavelengths; in size", "electronic permittivity: r²SCAN", "refractive index: r²SCAN, of the electrons alone, at long wavelengths"], "in_general": "Perturbation theory gives the electronic permittivity and, except in most magnets, the Born charges. Where it can't take the ground state's functional, another stands in. Harmonic vibrations give the ions' part. Against measurements, r²SCAN's electronic permittivity was typically 5% off (HSE06's 2%), at worst 31% high or 66% low, and the top frequency 3%. Across 120 crystals, r²SCAN's static permittivity was typically 4% off below 20, and 21% above. Our DFT code gives the electrons' response and force constants. A repeat uses VASP. Our own scripts take slopes where runs give only forces or Berry phases, impose symmetry and sum rules, find the modes, and apply Gonze and Lee's formulas."}, "notes": ["Our DFT code calculated the response to a field by perturbation theory in r²SCAN, and the vibrations at Γ from displacements in r²SCAN+rVV10, for the relaxed crystal."], "values": {"electronic_permittivity": "3.83 (in r²SCAN)", "static_permittivity": 12.2, "refractive_index": "1.958 (in r²SCAN)", "birefringence": "0 (in r²SCAN)", "lowest_optical_vibration_at_Γ_in_cm⁻¹": 107, "highest_vibration_at_Γ_without_the_longitudinal_shift_in_cm⁻¹": 755, "highest_vibration_at_Γ_with_the_longitudinal_shift_in_cm⁻¹": 755}, "structure": {"cell": {"a": 12.25}, "sites": [["Y", "24c", 0.125, 0, 0.25], ["Ga", "16a", 0, 0, 0], ["Ga", "24d", 0.375, 0, 0.25], ["O", "96h", 0.0277, 0.0556, 0.6498]], "relaxed_in": "r²SCAN+rVV10", "starting_structure": "a measured one from the Crystallography Open Database"}, "notes_on_the_results": {"notes": ["Electronic permittivity ε∞, with the ions held: 3.83. Well below the gap and above the vibrations, the mean gives a refractive index of 1.958.", "Born charges in e, as means over directions: Y +3.77, Ga1 +3.33, Ga2 +2.77 (principal values +2.60, +2.60 and +3.12), O −2.19 (principal values −2.51, −2.07 and −1.99).", "Static permittivity, with the ions free and the cell held: 12.2. Of the 8.36 that the ions add to the mean, 3.41 comes from the vibration at 327 cm⁻¹ (kinetic energy 50% O, 26% Ga and 24% Y), 1.18 from that at 373 cm⁻¹ (72% O and 26% Ga) and 0.69 from that at 376 cm⁻¹ (74% O and 26% Ga). The lowest vibration that adds 0.1 or more is at 112 cm⁻¹ (75% Ga and 18% O), and adds 0.14. The polar vibrations' mean frequency, weighted by what each adds and taken over inverse squares, is 277 cm⁻¹.", "Optical vibrations at Γ, without the longitudinal shift, run from 107 to 755 cm⁻¹, and number 237. The lowest one's kinetic energy is 63% Y, 24% Ga and 13% O, and the highest one's 89% O. With the field that a long polar wave brings, the polar vibrations reach 723 cm⁻¹ at most, so the highest frequency is still the 755 of one that isn't polar."]}, "run_times": {"this_calculation": ["Our DFT code, r²SCAN+rVV10 finite-difference Γ-point phonons with their ground state (80 atoms, 3×3×3 k-mesh): 25 min on 16 vCPUs (AMD EPYC).", "Our DFT code, r²SCAN DFPT permittivity and Born charges with their ground state (80 atoms, 3×3×3 k-mesh): 4.9 min on 16 vCPUs (AMD EPYC).", "Together these used 8.1 vCPU-hours."]}}